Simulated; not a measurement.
{"formula": "Sr7Hf(BO3)6", "space_group": "R-3", "property": "point defect", "of": {"defect": "Al on Hf's site"}, "method": {"name": "r²SCAN supercell at one k-point, searched from several starting structures in PBEsol, relaxed in VASP, given its energies by single points in our DFT code, corrected for its size, and set against HSE06's band edges", "program": "VASP 6.6.1 for the supercells' structures, with our DFT code for their energies, our DFT code for the band edges and the permittivity, and pydefect 0.10.1 for the correction", "known_error": "Twenty-four acceptors' levels were 0.26 eV from measured ones on average, and mostly too deep, and localised holes were up to 0.8 eV too deep; formation energies were 0.5 eV off for Schottky and Frenkel pairs, nearly all in halides, and a like calculation of neutral oxygen vacancies was 0.8 eV off. All those tests but the oxygen vacancies' had VASP's energies for the supercells, and not our DFT code's. The cells weren't relaxed again in our DFT code, which would usually change the energies only slightly. A capture's relaxation and emission peak are more sensitive to that."}, "notes": ["Charges from +1 to −1 were calculated, in a supercell of 64 atoms whose images lie 9.6 Å apart. There, at one mean-value k-point, away from Γ, VASP relaxed nine defect structures with PBEsol, and then, with r²SCAN, the best at each charge that the defect held. A relaxation stops, often at its first step in the second functional, once it is predicted to gain under 4 meV more in the first or 8 meV in the second, and that gain is counted. One that runs out of steps may have up to 50 meV left. The size correction (after Kumagai and Oba) uses a static permittivity of 10.5 to 11.1 by axis.", "The remaining notes are on the crystal's structure and ground state.", "The gap in r²SCAN is typically 20 to 30% too narrow, by our tests."], "caution": "Some of these results are doubtful; see the notes after them.", "structure": {"cell": {"a": 12.497, "c": 9.413}, "sites": [["Sr", "3a", 0, 0, 0], ["Sr", "18f", 0.0406, 0.4628, 0.316], ["Hf", "3b", 0, 0, 0.5], ["B", "18f", 0.0553, 0.1988, 0.2429], ["O", "18f", 0.0067, 0.7428, 0.7992], ["O", "18f", 0.0399, 0.1561, 0.3844], ["O", "18f", 0.0475, 0.8669, 0.1581]], "relaxed_in": "r²SCAN", "starting_structure": "a calculated one from the Materials Cloud three-dimensional crystals database, as copied in the data set Massive Atomic Diversity"}, "values": {"host_band_gap_eV": 6.12, "stable_charges": [0, -1], "further_charges_may_be_stable": true, "transition_levels": [{"charges": "0/-1", "above_valence_band_eV": 1.7, "below_conduction_band_eV": 4.43, "kind": "hole localised at the defect"}], "formation_energy_with_fermi_level_at_valence_band_top_eV": {"0": 0.74, "-1": 2.44}, "formation_energy_with_fermi_level_in_mid_gap_eV": -0.62, "growth_for_these_energies": {"favours_the_defect": "most", "chemical_potentials_from_elements_at_0_K_eV": {"Al": -6.64, "Hf": -9.4}, "in_equilibrium_with": ["O₂ gas at 1000 K and 1 bar", "solid Sr₃(BO₃)₂ from the Materials Project", "solid SrAl₁₂O₁₉ from the Materials Project", "solid SrAlB₃O₇ (structure by analogy)"]}, "unpaired_electrons": {"0": 1, "-1": 0}, "capture_of_a_carrier": {"charge_before": 0, "captures": "electron", "zero_phonon_line_eV": 4.43, "relaxation_energy_eV": 1.37, "mean_phonon_energy_meV": 79, "huang_rhys_factor": 17.3, "classical_barrier_to_nonradiative_capture_eV": 1.71, "emission_peak_if_radiative_eV": 3.06, "emission_width_at_300_K_eV": 0.81}}, "ground_state": {"method": "r²SCAN", "program": "our DFT code", "energy_above_hull_meV_per_atom": 0, "magnetic_order": "none"}, "notes_on_the_results": {"notes": ["Aligned by the mean electrostatic potential, HSE06's valence-band top lies 0.83 eV below r²SCAN's, and its conduction-band bottom 0.30 eV above r²SCAN's, whose gap is 4.99 eV with the supercell's settings. These values leave out spin–orbit coupling, which hardly changes the ground state's gap. Unless it is said below, a deep level stays put while those edges move, so its depth changes by that edge's shift.", "The formation energies and levels are from single points in our DFT code with r²SCAN, at the same k-point, on the structures that VASP relaxed: the perfect cell's and the defect's at charges of +1, 0 and −1, and also as the trapped hole distorts it. The elements' energies are our DFT code's too, as the chemical potentials are. The structures, the spins, the orbitals that decide which states count and the relaxation that follows a capture are VASP's. So are r²SCAN's own gap and band edges above, and the energy by which the perfect crystal traps a carrier, which therefore compares only roughly with the energies here.", "At the level (0/−1) the hole is localised on a pair of O that were 2.40 Å apart. Its energy is taken from the orbital that it empties, in the distorted cell with that orbital filled, since r²SCAN would spread it out, and moves with the valence-band top from r²SCAN to HSE06. It isn't known whether the defect can turn positive, since no starting structure put a second hole into the first one's distortion.", "At a charge of −1, it has 6 O at 1.94 Å, where Hf had 6 O at 2.07 Å. At a charge of 0 the defect has the localised hole. It is shared by two O, which close from 2.40 to 2.20 Å and hold 52% and 38% of its orbital.", "At a charge of 0 the defect can capture an electron from the conduction-band bottom, which frees 4.43 eV. The atoms then move, by 3.2 amu^½ Å in mass-weighted distance, and give 1.37 eV to phonons, so the emission peaks at 3.06 eV. Of that relaxation, 0.43 eV is the correction for the cell's size, mostly for the ions' polarisation beyond it. The motion and its forces are only those within the cell. By the forces that set off that motion, the phonons' mean energy is 79 meV, and so the Huang–Rhys factor is 17. That makes the band 0.77 eV wide at half its height in the cold, and 0.81 eV at 300 K. The two states' parabolas cross 1.7 eV up, which is the classical barrier to capture without light. Any error in HSE06's gap passes into these energies. Stiff modes rule the phonons' mean energy, so the Huang–Rhys factor is a lower bound. The electron is taken from its band's edge, though by this method it first traps itself in this crystal, by 0.88 eV, which would lower the zero-phonon line by as much. In our tests in GaN, this method's emission peaks were 0.15 to 0.9 eV too low.", "By this method a hole also traps itself in the perfect crystal, by 1.04 eV, so no more than the rest of its depth binds it to the defect.", "O₂ is taken as no richer than at 1000 K and 1 bar, and all else is at 0 K. With the Fermi level less than 3.68 eV below the conduction-band bottom its energy is below zero, so it would form until it had pushed the Fermi level back.", "Only the nearest neighbours are listed, so longer bonds may be left out. HSE06 often makes so wide a gap too narrow, by a few tenths of an eV or, in the widest, by over 2 eV, so levels may lie further from one edge or both than is given, and one just inside the true gap may be missed. The edges' error also passes into the formation energies of charged states, and of those with a shallow or localised carrier."]}, "run_times": {"this_property": ["Our DFT code, HSE06 single point with band energies (32 atoms, 3×3×3 k-mesh, bands at 1 k-point): 1.9 min on 16 vCPUs (AMD EPYC).", "Our DFT code, r²SCAN single point with band energies (32 atoms, 54 k-points, bands at 4 k-points): 10 s on 16 vCPUs (AMD EPYC).", "Our DFT code, r²SCAN DFPT Γ-point phonons, permittivity and Born charges with their ground state (32 atoms, 3×3×3 k-mesh, further k-points of its own for the field's response): 76 s on 16 vCPUs (AMD EPYC).", "pydefect, finite-size charge corrections, 17 runs: 2 to 4 s each on 4 vCPUs (AMD EPYC), summing to 42 s.", "Our DFT code, r²SCAN single point, 5 runs (64 atoms, 1 k-point): from 16 s (charged cell) to 87 s (spin-polarised) on 4 vCPUs (Intel Xeon), summing to 4.0 min.", "Our DFT code, r²SCAN single point with band energies (32 atoms, 54 k-points, bands at 12 k-points): 25 s on 4 vCPUs (Intel Xeon).", "Its runs, timed or not, include those on the perfect crystal, and any on an element, but not those behind its hull of competing phases."]}}